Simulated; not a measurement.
{"formula": "Hf2Pt2InSb", "space_group": "I-42d", "property": "Seebeck coefficient against doping and temperature", "of": {"carriers": "electrons"}, "method": {"name": "Boltzmann equation at a constant relaxation time, on r²SCAN's bands with spin–orbit coupling", "program": "The DFT code and BoltzTraP2 26.3.1", "known_error": "In our tests on 18 doped crystals with gaps under 1 eV in r²SCAN, it missed 76 measured coefficients by 24 μV/K in the median, and nine in ten by under 100."}, "notes": ["BoltzTraP2 interpolated the bands from 203 k-points that symmetry leaves distinct, and misses further points near the edges by about 2 meV.", "In an intermetallic compound of a transition metal, HSE06 can make the gap far too wide.", "Each mass is that of one parabolic band with as many electrons and the same conductivity or Seebeck coefficient. Those are of the electrons alone, and count the undoped crystal's own among them.", "The values without an axis are for grains of all orientations side by side.", "While one sign of carrier conducts, the coefficient depends on how the relaxation time changes with energy, and not on its length. The second set of values has scattering in proportion to the density of states, which in doped crystals missed measurements by more, nearly always falling short, and sometimes had the wrong sign.", "The highest power factor is sought among the dopings of 10¹⁷ to 10²¹ per cm³ that give the coefficient the carriers' own sign, and leave the Fermi level within 0.5 eV of the gap.", "Doping only moves the Fermi level in the static crystal's bands, which is crude at 10²¹ per cm³. Phonon drag and polarons are left out, and whether the crystal can be so doped or so heated isn't calculated.", "The remaining notes are on the crystal's structure and ground state.", "In an intermetallic compound, boride, carbide or silicide of a transition metal, the gap in r²SCAN can be too wide as well as too narrow."], "caution": "Some of these results are doubtful; see the notes after them.", "structure": {"cell": {"a": 6.342, "c": 12.727}, "sites": [["Hf", "8c", 0, 0, 0.2451], ["Pt", "8d", 0.2553, 0.25, 0.125], ["In", "4a", 0, 0, 0], ["Sb", "4b", 0, 0, 0.5]], "relaxed_in": "r²SCAN", "starting_structure": "a calculated one from the Open Quantum Materials Database"}, "values": {"net_doping_per_cm3": [1e+18, 1e+19, 1e+20, 1e+21], "seebeck_coefficient_microvolt_per_K": {"300 K": [-587, -390, -200, -52], "600 K": [-669, -472, -276, -100], "900 K": [-355, -510, -322, -140]}, "seebeck_coefficient_with_scattering_by_density_of_states_microvolt_per_K": {"300 K": [-516, -323, -156, -30], "600 K": [-618, -422, -231, -66], "900 K": [-230, -459, -275, -97]}, "seebeck_coefficient_by_axis_microvolt_per_K": {"a": {"300 K": [-586, -389, -202, -59], "600 K": [-675, -478, -282, -109], "900 K": [-354, -519, -331, -148]}, "c": {"300 K": [-590, -392, -198, -38], "600 K": [-658, -460, -263, -80], "900 K": [-356, -493, -304, -120]}}, "conductivity_over_relaxation_time_1e18_per_ohm_m_s": {"300 K": [0.03, 0.3, 3.0, 29], "600 K": [0.03, 0.3, 2.9, 27], "900 K": [0.053, 0.28, 2.8, 26]}, "conductivity_over_relaxation_time_by_axis_1e18_per_ohm_m_s": {"a": {"300 K": [0.028, 0.28, 2.8, 29], "600 K": [0.029, 0.29, 2.9, 28], "900 K": [0.053, 0.28, 2.8, 27]}, "c": {"300 K": [0.033, 0.33, 3.4, 29], "600 K": [0.031, 0.31, 3.1, 25], "900 K": [0.051, 0.28, 2.7, 23]}}, "undoped_seebeck_coefficient_microvolt_per_K": {"600 K": 3, "900 K": -30}, "undoped_seebeck_coefficient_with_scattering_by_density_of_states_microvolt_per_K": {"600 K": 199, "900 K": 94}, "undoped_seebeck_coefficient_by_axis_microvolt_per_K": {"a": {"600 K": 28, "900 K": -24}, "c": {"600 K": -48, "900 K": -43}}, "undoped_conductivity_over_relaxation_time_1e18_per_ohm_m_s": {"600 K": 0.0013, "900 K": 0.044}, "undoped_conductivity_over_relaxation_time_by_axis_1e18_per_ohm_m_s": {"a": {"600 K": 0.0013, "900 K": 0.045}, "c": {"600 K": 0.0013, "900 K": 0.043}}, "undoped_carriers_of_each_sign_per_cm3": {"600 K": 2.1e+16, "900 K": 8e+17}, "fermi_level_above_the_conduction_band_bottom_eV": {"300 K": [-0.1, -0.04, 0.03, 0.18], "600 K": [-0.27, -0.15, -0.02, 0.17], "900 K": [-0.43, -0.28, -0.09, 0.15]}, "conductivity_mass_in_electron_masses": {"300 K": [0.94, 0.94, 0.93, 0.98], "600 K": [0.95, 0.95, 0.96, 1.0], "900 K": [1.0, 1.0, 1.0, 1.1]}, "seebeck_mass_in_electron_masses": {"300 K": [2.1, 2.1, 2.1, 1.8], "600 K": [2.0, 2.0, 1.9, 1.8], "900 K": [1.9, 1.9, 1.9, 1.8]}, "highest_power_factor_over_relaxation_time_1e10_W_per_m_K2_s": {"300 K": 13, "600 K": 31, "900 K": 51}, "doping_at_that_power_factor_per_cm3": {"300 K": 2e+20, "600 K": 4e+20, "900 K": 8e+20}, "seebeck_coefficient_at_that_power_factor_microvolt_per_K": {"300 K": -140, "600 K": -156, "900 K": -156}, "gap_of_these_bands_eV": 0.92}, "ground_state": {"method": "r²SCAN", "program": "dft", "energy_above_hull_meV_per_atom": 0, "magnetic_order": "none"}, "notes_on_the_results": {"notes": ["The undoped crystal's own electrons and holes change the coefficient by 10 μV/K or more up to 10¹⁸ per cm³ at 900 K, and the second set's often at heavier doping and lower temperature too. Those values hang on the gap, and on giving electrons and holes the same relaxation time. HSE06 gives these bands a gap of 1.10 eV.", "The bands have a gap of 0.92 eV, against a gap of 1.01 eV without spin–orbit coupling.", "Within 0.3 eV of their bottom, the conduction bands have minima at Γ (one valley) and at the zone-boundary point k = (0, 0, 1) (one valley, shared by 2 bands, 0.02 eV higher). Here k is in the reciprocal axes of the conventional cell. Valleys with a barrier of under 15 meV between them count as one.", "The undoped values hang on the gap, and the coefficient above all on the assumption that electrons and holes have the same relaxation time. At 900 K the two sets disagree even in its sign, so the bands alone don't settle it. At 600 K they hold only for a perfect crystal, since a real one's defects can outnumber so few carriers. At 300 K the gap is too wide for the sums to give them."]}, "run_times": {"this_property": ["r²SCAN+SOC single point with band energies, 3 runs (12 atoms, 36 k-points): from 19 s (bands at 20 k-points) to 2.5 min (bands at 125 k-points) on 16 vCPUs, summing to 5.0 min.", "BoltzTraP2, band interpolation and Boltzmann transport (12 atoms, 26 bands, 203 irreducible k-points): 7 s on 4 vCPUs (AMD EPYC).", "BoltzTraP2, band interpolation and search for valleys (12 atoms, 26 bands, 203 irreducible k-points): 2 s on 4 vCPUs (AMD EPYC).", "Together these used 81 vCPU-minutes."]}}